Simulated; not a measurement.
{"formula": "BaCu2GeS4", "space_group": "P3_121", "property": "piezoelectric response", "method": {"name": "r²SCAN, from the Berry phases and stresses of strained cells, the Born charges and the vibrations at Γ, at 0 K", "program": "dft", "known_error": "In our tests of r²SCAN on three crystals like wurtzite, d₃₃ was 2 to 20% from the measured one, and a soft crystal's coefficients, or those whose electrons' and atoms' parts largely cancel, can be much further off."}, "notes": ["The coefficients are the independent ones of one domain, in Voigt's notation, with x along a and y in the plane of a and b. e is for a held strain, and d for a free crystal. Both change sign in the inverted crystal.", "The remaining notes are on the crystal's structure and ground state.", "A measured crystal that otherwise matches it is reported with a distortion to a lower symmetry, which the calculated one lacks.", "r²SCAN puts Cu's and Ag's filled d levels too high, so such a compound's gap is typically 0.6 to 1.1 eV too narrow, and can close."], "caution": "Some of these results are doubtful; see the notes after them.", "structure": {"cell": {"a": 6.229, "c": 15.446}, "sites": [["Ba", "3a", 0.4318, 0, "1/3"], ["Cu", "6c", 0.0684, 0.4218, 0.4221], ["Ge", "3b", 0.2886, 0, "5/6"], ["S", "6c", 0.0461, 0.5306, 0.0528], ["S", "6c", 0.0944, 0.7632, 0.498]], "relaxed_in": "r²SCAN", "starting_structure": "a measured one from the Crystallography Open Database"}, "values": {"largest_longitudinal_e_C_per_m2": 0.07, "largest_longitudinal_d_pC_per_N": 1.0, "largest_shear_d_pC_per_N": 2.2, "size_of_hydrostatic_d_pC_per_N": 0.0, "largest_longitudinal_g_mV_m_per_N": 11.4, "largest_thickness_coupling_k2_percent": 0.1, "largest_shear_thickness_coupling_k2_percent": 0.2, "largest_clamped_film_e31f_C_per_m2": 0.11, "largest_harvesting_figure_GPa": 0.14, "e_C_per_m2": {"e11": 0.07, "e14": -0.04}, "d_pC_per_N": {"d11": 1.0, "d14": -1.2}, "elastic_constants_GPa": {"C11": 107, "C12": 38.7, "C13": 42.3, "C33": 109, "C44": 33.9, "C14": 0.2}}, "ground_state": {"method": "r²SCAN", "program": "dft", "energy_above_hull_meV_per_atom": 0, "magnetic_order": "none"}, "notes_on_the_results": {"notes": ["The longitudinal e is largest in size along a, at +0.07 C/m². Of that, −0.29 comes from the electrons with the atoms held, and +0.36 from the atoms' shifts.", "A plate's most nearly longitudinal thickness vibration has a coupling k² of up to 0.1%, with the plate's normal along a. Along it, the static permittivity with the cell held is 10.3, and the stiffness against stretching is 107 GPa. A shear thickness vibration's k² is up to 0.2%, with the normal along (x, y, z) = (0.00, −0.97, 0.25). Its motion is along (x, y, z) = (1.00, 0.00, 0.00), with an e of 0.08 C/m² in size and a stiffness at zero field of 33.8 GPa. The static permittivity along that normal is 10.3.", "In a film that its substrate holds in the plane, the transverse coefficient e₃₁,f, which is the charge on its faces for a stretch in the plane, is up to 0.11 C/m² in size, with the film's normal along a. With that normal, e₃₁,f is −0.11 C/m² for a stretch along (x, y, z) = (0.00, 0.91, 0.41), against −0.01 for one across that. Of the −0.11, +0.32 comes from the electrons with the atoms held, and −0.43 from the atoms' shifts. The harvesting figure e₃₁,f²/ε is up to 0.14 GPa, with the normal along a, where the film's relative permittivity is 10.3.", "In size, the largest longitudinal d is 1.0 pC/N, along a. The largest voltage coefficient g of a plate with electrodes on its faces, which is d over the free crystal's permittivity, both along its normal, is 11.4 mV m/N, along a. The largest shear coefficient of any cut is 2.2 pC/N in size, with the field along (x, y, z) = (0.00, −0.97, 0.25), and the shear in a plane that contains the field. The crystal isn't polar, so an equal pressure on all sides gives no polarisation.", "No total e here reaches 0.1 C/m², and two programs' values can differ by 0.02 C/m², so e and the figures that follow from it are rough.", "The remaining notes are on the crystal's structure and ground state.", "The crystal's relaxation began in space group P3_1 with 24 atoms in the primitive cell, and ended within 0.03 Å of the higher symmetry of space group P3_121."]}, "run_times": {"this_property": ["r²SCAN DFPT Γ-point phonons, permittivity and Born charges with their ground state (24 atoms, 50 k-points, further k-points of its own for the field's response): 4.0 min on 16 vCPUs (AMD EPYC).", "r²SCAN single point with Berry-phase polarisation, 5 runs (24 atoms, 108 k-points): 19 to 29 s each on 16 vCPUs (AMD EPYC), summing to 2.1 min.", "Together these used 97 vCPU-minutes."]}}